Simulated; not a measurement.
{"property": "binding energies and charge levels of a defect pair", "host": "crystalline InGaZnO₄, with Ga and Zn ordered in rows", "formula": "InGaZnO4", "space_group": "P2/m", "defect": "Li on a site of Zn next to a vacancy of Ga", "symbol": "Li_Zn–v_Ga", "method": "The defects' values and the gaps are calculated by DFT, and not measured. The main ones are the hybrid HSE06's, with PBE0's and r²SCAN's beside them where those were obtained. The program is the DFT code (and for some runs version 0.2.0), a plane-wave PAW code, at 420 eV, with one mean-value k-point in each supercell. In every functional the cell is held at r²SCAN's lattice, and the host's sites and the distances between them are r²SCAN's. At each charge r²SCAN relaxed many starts in the small cell (sites, bonds made or broken, spins and random moves), and the best of those in the main cell. HSE06 then relaxed the best few at the charges that might be stable, with further starts where a carrier might settle on one atom. PBE0, whose gap is wider, relaxed HSE06's lowest states again. Charged cells have Kumagai and Oba's correction (Phys. Rev. B 89, 195205), by our own code, with the static permittivity. Band edges are the perfect crystal's in the same functional, a hybrid's from a coarse mesh plus r²SCAN's change to a fine one, and they aren't shifted to the measured gap. As a check of the size, r²SCAN's lowest structures were relaxed again in the large cell. There is no spin–orbit coupling, dispersion term or vibrational energy. Each run's spin is collinear and fixed. Open shells with no net spin were tried only on dangling bonds in a covalent crystal, or where some moments had turned over by themselves. Holes on separate anions were mostly tried only with parallel spins, so their net spin is undecided.", "known_error": "Against 60 measured levels of pairs, most of them in Si and none a deep one in an oxide, this method's HSE06 missed by 0.09 eV on average and by at most 0.42, so close levels or spins may be in the wrong order, and 14 of the 60 came out metastable or at or beyond a band's edge. Against 18 measured binding energies HSE06 missed by 0.21 eV on average and by at most 0.74, nearly always binding too strongly. Other functionals' values weren't checked against measurements. Levels in wide-gap oxides and nitrides are probably less sure, since they move with the share of exact exchange. The large cell moved about 95% of r²SCAN's levels and bindings by 0.09 eV or less, though it tends to move a layered host's further. Searching 61 defects again, with three times the random moves, found a lower state in HSE06 for 5 of them, by 0.2 to 0.5 eV, and at 7 of 183 stable charges.", "definitions": "The two parts are nearest neighbours of their kinds of site, and an interstitial lies beside its partner or on an atom beside it. A binding energy is the separate parts' energy less the pair's, so it's positive where they attract. At a fixed charge the parts share it in the cheapest way that their counted states allow, which may leave a hole (h⁺) or an electron (e⁻) to the crystal. At a given Fermi level each has its own stable charge, and electrons come and go at that level. A neutral defect is the lowest of its neutral state and its charged ones with their carriers given to the crystal, at the band's edge or self-trapped. Each charge has the lowest sites, shape and spin that were found for it, so a level may join states on unlike sites. Levels are thermodynamic. Stable charges, structures and unlabelled values are HSE06's. A level at or just beyond an edge is of a localised state, and may lie inside the real gap, above all where HSE06's is too narrow. Another functional's values are for the same charges, from its own valence band, and may lie outside its own gap. They're left out where no such state was obtained in it, or its lowest isn't counted. A state isn't counted if a carrier has over 30% of its weight spread on the far half of the atoms, so shallow, hydrogen-like levels are missing, and such a donor or acceptor shows as charged across the gap. Nor is one in which the host breaks down at an extreme charge, by joining its anions with more holes than the parts bring or by further atoms leaving their sites, though most that have a milder charge's shape do count, as do most pairs with v_O at +2. Such states weren't searched in full. A state's energy is its cell's less the perfect cell's, with its electrons exchanged at the valence band's top and no reservoir for its atoms. Its nearest atoms are in Å from its middle. An atom's moment is the spin in its share of the cell, which can be a neighbour's dangling bond's. A small v is a vacancy.", "notes_with_values_in_HSE06_unless_they_name_another_method": ["Some of these results are doubtful; see the notes after them."], "band_gap_eV": {"HSE06": 2.98, "PBE0": 3.68, "r2SCAN": 1.78}, "binding_energies": {"at_fixed_charge": [{"reaction": "Li_Zn(+1) + v_Ga(0) + h⁺ → Li_Zn–v_Ga(+2)", "doubt": "Undecided, since in HSE06 it would move by -1.3 eV with the rearranged states that aren't counted.", "binding_eV": {"HSE06": 2.81}}, {"reaction": "Li_Zn(+1) + v_Ga(0) → Li_Zn–v_Ga(+1)", "doubt": "Undecided, since in HSE06 it would move by -1.1 eV with the rearranged states that aren't counted.", "binding_eV": {"HSE06": 2.19, "PBE0": 2.19}}, {"reaction": "Li_Zn(0) + v_Ga(0) → Li_Zn–v_Ga(0)", "doubt": "Undecided, since in HSE06 it would move by -0.7 eV with the rearranged states that aren't counted.", "binding_eV": {"HSE06": 1.53, "PBE0": 1.52, "r2SCAN": 1.12}}, {"reaction": "Li_Zn(-1) + v_Ga(0) → Li_Zn–v_Ga(-1)", "binding_eV": {"HSE06": 0.48, "PBE0": 0.49, "r2SCAN": 0.46, "r2SCAN_in_the_large_cell": 0.44}}, {"reaction": "Li_Zn(-1) + v_Ga(-2) → Li_Zn–v_Ga(-3)", "binding_eV": {"HSE06": -0.34, "PBE0": -0.34, "r2SCAN": -0.6, "r2SCAN_in_the_large_cell": -0.57}}, {"reaction": "Li_Zn(-1) + v_Ga(-3) → Li_Zn–v_Ga(-4)", "binding_eV": {"HSE06": -1.16, "PBE0": -1.16, "r2SCAN": -1.14, "r2SCAN_in_the_large_cell": -1.16}}], "by_fermi_level_in_HSE06": [{"fermi_level": "the valence band's top", "reaction": "Li_Zn(+1) + v_Ga(0) → Li_Zn–v_Ga(+2) + e⁻", "doubt": "Undecided, since in HSE06 it would move by -1.3 eV with the rearranged states that aren't counted.", "binding_eV": {"HSE06": 2.81}}, {"fermi_level": "mid-gap", "reaction": "Li_Zn(-1) + v_Ga(0) → Li_Zn–v_Ga(0) + e⁻", "binding_eV": {"HSE06": 0.63}}, {"fermi_level": "the conduction band's bottom", "reaction": "Li_Zn(-1) + v_Ga(-3) → Li_Zn–v_Ga(-4)", "binding_eV": {"HSE06": -1.16}}], "between_neutral_defects_in_HSE06": {"binding_eV": {"HSE06": 1.53}, "with_their_carriers_in_the_crystal": []}}, "stable_charges_in_HSE06": [2, 1, 0, -1, -3, -4], "charge_transition_levels": [{"transition": "(+2/+1)", "above_valence_band_eV": {"HSE06": 0.62, "PBE0": 1.01, "r2SCAN": -0.17}, "below_conduction_band_in_HSE06_eV": 2.36}, {"transition": "(+1/0)", "above_valence_band_eV": {"HSE06": 0.86, "PBE0": 1.24, "r2SCAN": 0.27}, "below_conduction_band_in_HSE06_eV": 2.13}, {"transition": "(0/-1)", "above_valence_band_eV": {"HSE06": 1.64, "PBE0": 2.02, "r2SCAN": 0.75, "r2SCAN_in_the_large_cell": 0.76}, "below_conduction_band_in_HSE06_eV": 1.34}, {"transition": "(-1/-3)", "above_valence_band_eV": {"HSE06": 2.07, "PBE0": 2.45, "r2SCAN": 1.02, "r2SCAN_in_the_large_cell": 1.0}, "below_conduction_band_in_HSE06_eV": 0.91}, {"transition": "(-3/-4)", "above_valence_band_eV": {"HSE06": 2.43, "PBE0": 2.82, "r2SCAN": 1.53, "r2SCAN_in_the_large_cell": 1.57}, "below_conduction_band_in_HSE06_eV": 0.55}], "levels_of_metastable_charges_between": [{"transition": "(-1/-2)", "above_valence_band_eV": {"HSE06": 2.27, "r2SCAN": 1.07}, "below_conduction_band_in_HSE06_eV": 0.71}, {"transition": "(-2/-3)", "above_valence_band_eV": {"HSE06": 1.87, "r2SCAN": 0.97}, "below_conduction_band_in_HSE06_eV": 1.11}], "parts_alone": {"Li_Zn": {"stable_charges_in_HSE06": [1, 0, -1], "charge_transition_levels": [{"transition": "(+1/0)", "above_valence_band_eV": {"HSE06": 0.19, "PBE0": 0.57}, "below_conduction_band_in_HSE06_eV": 2.79}, {"transition": "(0/-1)", "above_valence_band_eV": {"HSE06": 0.6, "PBE0": 0.98, "r2SCAN": 0.1}, "below_conduction_band_in_HSE06_eV": 2.39}]}, "v_Ga": {"stable_charges_in_HSE06": [0, -3], "charge_transition_levels": [{"transition": "(0/-3)", "above_valence_band_eV": {"HSE06": 1.64, "PBE0": 2.03, "r2SCAN": 0.66, "r2SCAN_in_the_large_cell": 0.66}, "below_conduction_band_in_HSE06_eV": 1.34}], "levels_of_metastable_charges_between": [{"transition": "(0/-1)", "above_valence_band_eV": {"HSE06": 1.85, "PBE0": 2.24, "r2SCAN": 0.33, "r2SCAN_in_the_large_cell": 0.33}, "below_conduction_band_in_HSE06_eV": 1.13}, {"transition": "(-1/-2)", "above_valence_band_eV": {"HSE06": 1.47, "PBE0": 1.85, "r2SCAN": 0.66, "r2SCAN_in_the_large_cell": 0.66}, "below_conduction_band_in_HSE06_eV": 1.51}, {"transition": "(-2/-3)", "above_valence_band_eV": {"HSE06": 1.61, "PBE0": 2.0, "r2SCAN": 0.99, "r2SCAN_in_the_large_cell": 0.98}, "below_conduction_band_in_HSE06_eV": 1.37}]}}, "states": [{"method": "HSE06", "charge": 2, "stable_for_fermi_levels_eV": [0.0, 0.62], "net_spin_μB": 0, "structure": "One Li lies on a 5-fold site of Zn, with 4 O at 1.92 to 2.37 Å. A 5-fold site of Ga is empty, 3.53 Å from the Li. Of the host's other atoms, these have drawn together: O–O from 2.91 to 1.19 Å. Of the host's other atoms, these have drawn apart: O–Zn from 1.98 to 2.69 Å. Its largest moments, in μB, are 0.99 on O, 0.93 on O, -0.83 on O and -0.81 on O. With opposed moments it may be a broken-symmetry stand-in, in which case the true spin state and the gaps to other spins may differ.", "energy_eV": {"HSE06": 6905.131}, "of_which_Kumagai_Oba_correction_eV": 0.028, "nearest_atoms": ["Li 0.82 1.56 0.09", "O 0.06 -0.92 0.23", "O -0.59 -1.35 1.12", "O -0.90 2.26 -0.39", "O 2.55 2.33 -0.27", "O 0.89 1.26 2.03", "O -0.78 -3.67 -0.22", "O -2.66 -0.41 -0.31", "O -0.77 -1.54 -2.33", "O 0.75 1.15 -2.24"], "next_state_found": {"method": "HSE06", "higher_by_eV": {"HSE06": 0.01}, "net_spin_μB": 2, "structure": "One Li lies on a 5-fold site of Zn, with 4 O at 1.92 to 2.37 Å. A 5-fold site of Ga is empty, 3.54 Å from the Li. Of the host's other atoms, these have drawn together: O–O from 2.91 to 1.19 Å. Of the host's other atoms, these have drawn apart: O–Zn from 1.98 to 2.68 Å. Its largest moments, in μB, are 0.99 on O, 0.93 on O, 0.84 on O and -0.81 on O. With opposed moments it may be a broken-symmetry stand-in, in which case the true spin state and the gaps to other spins may differ."}}, {"method": "HSE06", "charge": 1, "stable_for_fermi_levels_eV": [0.62, 0.86], "net_spin_μB": 1, "structure": "One Li lies on a 5-fold site of Zn, with 4 O at 1.92 to 2.30 Å. A 5-fold site of Ga is empty, 3.55 Å from the Li. Of the host's other atoms, these have drawn together: O–O from 2.91 to 1.19 Å. Of the host's other atoms, these have drawn apart: O–Zn from 1.98 to 2.69 Å. Its largest moments, in μB, are 0.97 on O, 0.93 on O and -0.80 on O. With opposed moments it may be a broken-symmetry stand-in, in which case the true spin state and the gaps to other spins may differ.", "energy_eV": {"HSE06": 6905.751}, "of_which_Kumagai_Oba_correction_eV": -0.082, "nearest_atoms": ["Li 0.83 1.57 0.06", "O 0.07 -0.93 0.18", "O -0.58 -1.38 1.06", "O -0.90 2.27 -0.37", "O 2.56 2.34 -0.24", "O 0.88 1.26 1.99", "O -0.80 -3.69 -0.36", "O -2.67 -0.41 -0.29", "O 0.76 1.16 -2.20", "O -0.77 -1.49 -2.37", "Zn -0.86 -3.45 -2.41"], "next_state_found": {"method": "HSE06", "higher_by_eV": {"HSE06": 0.01}, "net_spin_μB": 3, "structure": "One Li lies on a 5-fold site of Zn, with 4 O at 1.92 to 2.30 Å. A 5-fold site of Ga is empty, 3.54 Å from the Li. Of the host's other atoms, these have drawn together: O–O from 2.91 to 1.19 Å. Of the host's other atoms, these have drawn apart: O–Zn from 1.98 to 2.73 Å. Its largest moments, in μB, are 0.99 on O, 0.93 on O and 0.81 on O."}}, {"method": "HSE06", "charge": 0, "stable_for_fermi_levels_eV": [0.86, 1.64], "net_spin_μB": 2, "structure": "One Li lies on a 5-fold site of Zn, with 4 O at 1.91 to 2.28 Å. A 5-fold site of Ga is empty, 3.53 Å from the Li. Of the host's other atoms, these have drawn together: O–O from 2.91 to 1.19 Å. Of the host's other atoms, these have drawn apart: O–Zn from 1.98 to 2.68 Å. Its largest moments, in μB, are 0.96 on O and 0.94 on O.", "energy_eV": {"HSE06": 6906.608}, "of_which_Kumagai_Oba_correction_eV": 0, "nearest_atoms": ["Li 0.82 1.56 0.06", "O 0.09 -0.95 0.17", "O -0.56 -1.38 1.07", "O -0.92 2.24 -0.36", "O 2.57 2.34 -0.23", "O 0.89 1.26 1.99", "O -0.79 -3.70 -0.37", "O -2.66 -0.44 -0.39", "O 0.78 1.18 -2.19", "O -0.72 -1.51 -2.44", "Zn -0.85 -3.45 -2.41", "Zn -2.46 -0.63 -2.41"], "next_state_found": {"method": "HSE06", "higher_by_eV": {"HSE06": 0.9}, "net_spin_μB": 2, "structure": "One O lies between the sites, with 1 O at 1.30 Å and 1 In at 2.26 Å. One Li lies on a 5-fold site of Zn, with 4 O at 1.93 to 2.24 Å. A 5-fold site of Ga is empty, 1.45 Å from the O and 3.52 Å from the Li. A 4-fold site of O is empty, 1.89 Å from the O and 2.24 Å from the Li. The two empty sites are 1.87 Å apart. Those two atoms are 3.14 Å apart. Its largest moments, in μB, are 0.87 on O, 0.56 on O and 0.40 on O."}}, {"method": "HSE06", "charge": -1, "stable_for_fermi_levels_eV": [1.64, 2.07], "net_spin_μB": 1, "structure": "One O lies between the sites, with 1 O at 1.30 Å and 1 In at 2.25 Å. One Li lies on a 5-fold site of Zn, with 4 O at 1.94 to 2.24 Å. A 5-fold site of Ga is empty, 1.46 Å from the O and 3.50 Å from the Li. A 4-fold site of O is empty, 1.91 Å from the O and 2.22 Å from the Li. The two empty sites are 1.87 Å apart. Those two atoms are 3.15 Å apart. Its largest moments, in μB, are 0.55 on O and 0.40 on O.", "energy_eV": {"HSE06": 6908.251}, "of_which_Kumagai_Oba_correction_eV": 0.348, "nearest_atoms": ["O -0.30 -0.76 0.99", "Li 0.64 2.02 -0.17", "O -1.43 -1.31 1.36", "O 0.73 1.81 1.76", "O -1.14 2.69 -0.63", "O 2.42 2.79 -0.44", "Zn 2.49 -1.22 -0.19", "O 0.62 1.63 -2.37", "In 0.79 -0.03 2.82", "O -0.94 -3.32 -0.64", "Ga 0.63 -0.15 -2.90", "O -2.92 0.13 -0.69", "O -0.88 -1.05 -2.63", "O 2.17 -1.09 -2.29", "O 2.39 -1.06 1.75", "Zn -0.99 -2.99 -2.62"], "next_state_found": {"method": "HSE06", "higher_by_eV": {"HSE06": 0.06}, "net_spin_μB": 1, "structure": "One Li lies on a 5-fold site of Zn, with 5 O at 1.93 to 2.44 Å. A 5-fold site of Ga is empty, 3.43 Å from the Li. Of the host's other atoms, these have drawn together: O–O from 2.91 to 1.30 Å. Its largest moments, in μB, are 0.49 on O and 0.47 on O."}}, {"method": "HSE06", "charge": -2, "stable_for_fermi_levels_eV": null, "net_spin_μB": 0, "structure": "One O lies between the sites, with 1 O at 1.44 Å and 1 In at 2.09 Å. One Li lies on a 5-fold site of Zn, with 4 O at 1.92 to 2.25 Å. A 5-fold site of Ga is empty, 1.52 Å from the O and 3.44 Å from the Li. A 4-fold site of O is empty, 1.86 Å from the O and 2.17 Å from the Li. The two empty sites are 1.87 Å apart. Those two atoms are 3.00 Å apart.", "energy_eV": {"HSE06": 6910.524}, "of_which_Kumagai_Oba_correction_eV": 0.978}, {"method": "HSE06", "charge": -3, "stable_for_fermi_levels_eV": [2.07, 2.43], "net_spin_μB": 1, "structure": "One Li lies on a 5-fold site of Zn, with 4 O at 1.92 to 2.03 Å. A 5-fold site of Ga is empty, 3.36 Å from the Li. Its largest moments, in μB, are 0.91 on O.", "energy_eV": {"HSE06": 6912.394}, "of_which_Kumagai_Oba_correction_eV": 1.838, "nearest_atoms": ["Li -1.68 0.05 -0.09", "O -1.66 -0.05 -2.00", "O -0.15 -1.01 0.51", "O -1.55 1.94 0.44", "O -3.35 -1.04 0.28", "O 1.70 -0.04 -2.03", "O 3.54 -1.17 0.46", "O 1.63 2.15 0.48", "O -1.56 -0.01 2.42", "O 1.63 -0.08 2.71"], "next_state_found": {"method": "HSE06", "higher_by_eV": {"HSE06": 0.32}, "net_spin_μB": 1, "structure": "One Li lies on a 5-fold site of Zn, with 5 O at 1.91 to 2.40 Å. A 5-fold site of Ga is empty, 3.22 Å from the Li. Of the host's other atoms, these have drawn together: In–O from 3.38 to 2.30 Å. Its largest moments, in μB, are 0.88 on O."}}, {"method": "HSE06", "charge": -4, "stable_for_fermi_levels_eV": [2.43, 2.98], "net_spin_μB": 0, "structure": "One Li lies on a 5-fold site of Zn, with 4 O at 1.84 to 2.04 Å. A 5-fold site of Ga is empty, 3.32 Å from the Li. Of the host's other atoms, these have drawn together: Zn–O from 2.34 to 1.95 Å and O–In from 3.38 to 2.42 Å.", "energy_eV": {"HSE06": 6914.824}, "of_which_Kumagai_Oba_correction_eV": 3.03, "nearest_atoms": ["Li -1.66 0.00 0.05", "O -0.27 1.12 -0.38", "O -1.67 -0.01 2.00", "O -3.41 0.88 -0.42", "O -1.75 -1.98 -0.41", "O 1.67 -0.02 2.06", "O 3.48 1.04 -0.54", "O 1.71 -2.21 -0.44", "O -1.79 -0.11 -2.50", "O 1.73 0.03 -2.73", "Zn 0.00 0.91 -2.30", "Ga 3.31 0.95 -2.40", "Zn 1.66 -1.91 -2.41"], "next_state_found": {"method": "HSE06", "higher_by_eV": {"HSE06": 0.04}, "net_spin_μB": 0, "structure": "One Li lies on a 5-fold site of Zn, with 4 O at 1.83 to 2.09 Å. A 5-fold site of Ga is empty, 3.27 Å from the Li. Of the host's other atoms, these have drawn together: In–O from 3.38 to 2.41 Å."}}], "search": {"charges_tried": [-6, -5, -4, -3, -2, -1, 0, 1, 2], "r2SCAN_relaxations_in_the_small_cell": 494, "r2SCAN_relaxations_in_the_main_cell": 72, "HSE06_relaxations": 48}, "host_crystal": {"lattice": "relaxed in r²SCAN", "primitive_cell_Å": ["6.6339 0.0247 0.0277", "-1.6478 2.8541 0.0000", "1.6985 0.9806 8.6079"], "atoms_Å": ["Ga 1.6543 2.8578 0.0470", "In 1.6927 2.8800 5.5759", "Ga 0.0327 1.9216 2.4968", "O 1.6350 2.8467 2.2002", "O 0.0520 1.9327 0.3436", "O 6.6606 1.9428 4.4664", "O 5.0066 0.9878 6.7130", "Zn 1.6929 0.9774 8.5639", "In 5.0097 2.8923 5.5897", "Zn 3.3403 1.9285 2.5878", "O 5.0529 2.9173 2.3209", "O 3.2680 1.8868 0.2505", "O 3.3670 1.9440 4.5695", "O 1.6662 0.9620 6.5822"], "static_permittivity_in_r2SCAN_xx_yy_zz": [9.2, 9.1, 17.2], "supercells": {"small": {"atoms": 84, "nearest_image_Å": 9.9}, "main": {"atoms": 168, "nearest_image_Å": 13.2, "matrix": [[-2, -3, 1], [0, 3, -1], [-1, -3, -1]], "k_point": [0.147, 0.187, -0.292]}, "large": {"atoms": 336, "nearest_image_Å": 17.3}}}, "notes_on_the_results": {"notes_with_values_in_HSE06_unless_they_name_another_method": ["Li_Zn–v_Ga(+2) has another spin within 0.1 eV, so its spin is undecided.", "Li_Zn–v_Ga(+2) has more bonds between the host's anions than at -4, so its further holes may be held by the rearranged host as much as by the defect.", "Li_Zn–v_Ga(+1) has another spin within 0.1 eV, so its spin is undecided.", "Li_Zn–v_Ga(+1) has more bonds between the host's anions than at -4, so its further holes may be held by the rearranged host as much as by the defect.", "Li_Zn–v_Ga(0) is metastable: in r²SCAN the same atoms are 0.15 eV lower as another defect, which isn't counted and wasn't itself searched. There: One O lies 0.71 Å from a 5-fold site of Ga, with 2 O at 1.44 to 1.47 Å. One Li lies on a 5-fold site of Zn, with 4 O at 1.95 to 2.22 Å. A 4-fold site of O is empty, 1.99 Å from the O and 2.20 Å from the Li. Those two atoms are 3.77 Å apart.", "Li_Zn–v_Ga(-1) has more of the host's atoms off their sites than at -4, so its further carriers may be held by the rearranged host as much as by the defect.", "Li_Zn–v_Ga(-3) is metastable: in r²SCAN the same atoms are 0.13 eV lower as another defect, which isn't counted and wasn't itself searched. There: One Li lies on a 5-fold site of Ga, with 4 O at 1.95 to 2.00 Å. A 5-fold site of Zn is empty, 3.35 Å from the Li. Its largest moments, in μB, are 0.64 on O.", "Li_Zn–v_Ga(-4) is metastable: in r²SCAN the same atoms are 0.45 eV lower as another defect, which isn't counted and wasn't itself searched. There: One Ga lies on a 5-fold site of Zn, with 5 O at 1.83 to 2.31 Å. One Li lies on a 5-fold site of Ga, with 5 O at 1.95 to 2.50 Å. A 5-fold site of Ga is empty, 3.37 Å from the Ga and 6.67 Å from the Li. Those two atoms are 3.30 Å apart. Of the host's other atoms, these have drawn together: O–In from 3.38 to 2.49 Å.", "Li_Zn–v_Ga(-4) has a charge correction of 3.0 eV, so its energy is less sure.", "Li_Zn–v_Ga(-4) fits a point charge poorly, so its correction may be off by 0.2 eV, by a rough estimate.", "In r²SCAN, at some Fermi levels, the atoms of Li_Zn–v_Ga are lower as another defect of charge 0, which isn't counted. There: One O lies 0.71 Å from a 5-fold site of Ga, with 2 O at 1.44 to 1.47 Å. One Li lies on a 5-fold site of Zn, with 4 O at 1.95 to 2.22 Å. A 4-fold site of O is empty, 1.99 Å from the O and 2.20 Å from the Li. Those two atoms are 3.77 Å apart.", "v_Ga(0) has more of the host's atoms off their sites than at -3, so its further carriers may be held by the rearranged host as much as by the defect.", "v_Ga(-2) is metastable: in r²SCAN the same atoms are 0.20 eV lower as another defect, which isn't counted and wasn't itself searched. There: One Zn lies on a 5-fold site of Ga, with 5 O at 1.93 to 2.04 Å. A 5-fold site of Zn is empty, 3.12 Å from the Zn. Its largest moments, in μB, are 0.43 on O, 0.11 on O and 0.10 on Zn.", "In r²SCAN, at some Fermi levels, the atoms of v_Ga are lower as another defect of charge +1, which isn't counted. There: One O lies 0.59 Å from a 5-fold site of Ga, with 1 O at 1.28 Å. A 4-fold site of O is empty, 1.86 Å from the O. Its largest moments, in μB, are 0.96 on O, 0.43 on O, 0.23 on O and 0.23 on O.", "v_Ga(+1) has a state in which atoms of the host have joined or left their sites to take the further holes, which isn't counted. It would lie under the less positive charges for a Fermi level below 1.30 eV."]}, "run_times": ["search of many r²SCAN relaxations, four at a time, in the small cell, 13 runs (83 to 84 atoms): 681 to 3,836 s each on 16 vCPUs (AMD EPYC).", "r²SCAN relaxation, in the main cell, 73 runs: 80 to 824 s each on 8 vCPUs (AMD EPYC, Intel Xeon).", "HSE06 band edges, in the primitive cell (14 atoms): 20 s on 32 vCPUs (AMD EPYC).", "r²SCAN band edges, in the primitive cell, 2 runs (14 atoms): 8 to 75 s each on 32 vCPUs (AMD EPYC).", "HSE06 relaxation, in the main cell, 49 runs: 7 to 51 s each on one H100.", "HSE06 relaxation, in the main cell, which ended unfinished: 44 s on one H100.", "r²SCAN relaxation, in the large cell: 64 s on 32 vCPUs (AMD EPYC).", "r²SCAN relaxation, in the large cell, 6 runs: 7 to 20 s each on one H100.", "PBE0 relaxation, in the main cell, 7 runs: 6 to 14 s each on one H100.", "PBE0 band edges, in the primitive cell (14 atoms): 19 s on 32 vCPUs (AMD EPYC)."]}